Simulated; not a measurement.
{"formula": "Mg4Ir2Au", "space_group": "I4/mmm", "property": "Bader charges", "method": {"name": "r²SCAN, with Bader's analysis of the density", "program": "our DFT code", "known_error": "In our tests on over 100 crystals, our DFT code's and VASP's mean charges of an element differed by 0.01 e in the median, and by about 0.3 e at most, in perchlorates, where our DFT code's match a calculation with all the electrons."}, "notes": ["A Bader charge is not an oxidation state: in a salt it's usually smaller, and in an alloy it also counts how the atoms share the space.", "Our own script averages the atoms' charges, and gives any maximum of the density on a bond between two like atoms of a non-metal or metalloid to those atoms.", "Electrons between the atoms, as in an electride, count as an atom's unless the density has a maximum there.", "The values leave out spin–orbit coupling."], "values": {"mean_charges_e": {"Mg": 1.58, "Ir": -2.32, "Au": -1.68}, "mean_basin_volumes_Å3": {"Mg": 5.9, "Ir": 34.3, "Au": 30.2}}, "structure": {"cell": {"a": 6.276, "c": 6.203}, "sites": [["Mg", "8f", 0.25, 0.25, 0.25], ["Ir", "4c", 0, 0.5, 0], ["Au", "2a", 0, 0, 0]], "relaxed_in": "r²SCAN", "starting_structure": "a calculated one from the Alexandria database"}, "ground_state": {"method": "r²SCAN", "program": "our DFT code", "energy_above_hull_meV_per_atom": 60, "magnetic_order": "none"}, "run_times": {"this_property": ["Our DFT code, r²SCAN single point with Bader charges (7 atoms, 9×9×9 k-mesh): 19 s on 4 vCPUs (Intel Xeon)."]}}